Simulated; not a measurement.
{"formula": "NaNbSeS", "space_group": "P6_3mc", "property": "orbital make-up of the electronic states", "method": {"name": "r²SCAN, with Löwdin's projections of the states", "program": "our DFT code", "known_error": "In our tests on 61 crystals, our DFT code and VASP agreed within 0.05 eV on a centre and 1 point on a share nine times in ten, but another choice of orbitals often changes a share by 10 to 60% of itself, and typically moves a centre by 0.1 eV, or by 0.3 for an early metal's d and 0.7 for a metal's p."}, "notes": ["Our DFT code projects the states on free atoms' orbitals, made orthogonal by Löwdin's method, and our own script averages over energy, so counts and shares are approximate.", "A shell's centre is the mean energy of the middle 80% of its filled states, over all its element's atoms, and its marks are the means around their 10% and 90% points. Its count includes its share of the bonds, so a formally empty shell has one too.", "Energies are from the valence-band top, and states are counted down to −17 eV. A shell may have gaps between its marks, so its centre is a mean and needn't be a level. Weight in a distant band can pull a mark far out, and the centre too.", "The shares of the highest filled and the lowest empty state are means over any states that are degenerate with them. Those within 0.3 eV can differ, since a flatter band nearby can outweigh that state.", "The rest of the states lies in shells that aren't named, such as most elements' outer s, or in no orbital, as between the atoms. Most metals' empty p shells aren't projected on, so their neighbours' counts and shares take in part of that weight.", "These states are calculated without spin–orbit coupling, which would split Se 4p."], "structure": {"cell": {"a": 3.488, "c": 14.518}, "sites": [["Na", "2a", 0, 0, 0], ["Nb", "2a", 0, 0, 0.2387], ["Se", "2b", "1/3", "2/3", 0.3537], ["S", "2b", "1/3", "2/3", 0.1336]], "relaxed_in": "r²SCAN", "starting_structure": "a calculated one from the Open Quantum Materials Database"}, "values": {"filled_shells": {"Nb 4d": {"electrons_per_atom": 4.2, "centre_eV": -3.14, "lower_mark_eV": null, "upper_mark_eV": -0.8}, "Se 4p": {"electrons_per_atom": 4.6, "centre_eV": -4.07, "lower_mark_eV": -6.0, "upper_mark_eV": -2.6}, "S 3p": {"electrons_per_atom": 4.7, "centre_eV": -4.41, "lower_mark_eV": -6.0, "upper_mark_eV": -2.8}}, "shares_within_0.3_eV_of_the_valence_band_top_percent": {"Nb 4d": 73, "S 3p": 13, "Se 4p": 8, "the rest": 5}, "shares_within_0.3_eV_of_the_conduction_band_bottom_percent": {"Nb 4d": 54, "Se 4p": 9, "S 3p": 5, "the rest": 31}, "shares_of_the_highest_filled_state_percent": {"Nb 4d": 72, "S 3p": 14, "Se 4p": 9, "the rest": 5}, "shares_of_the_lowest_empty_state_percent": {"Nb 4d": 52, "Se 4p": 9, "S 3p": 5, "the rest": 34}}, "ground_state": {"method": "r²SCAN", "program": "our DFT code", "energy_above_hull_meV_per_atom": 7, "magnetic_order": "none"}, "notes_on_the_results": {"notes": ["Part of Nb 4d lies far down, among the s bands, which pull its lower mark down to −8.6 eV, so that isn't given as a value.", "The remaining notes are on the crystal's structure and ground state.", "At its size, the gap in r²SCAN is typically 20 to 40% too narrow, by our tests, and can be under half the real one."]}, "run_times": {"this_property": ["Our DFT code, r²SCAN single point with density of states (8 atoms, 300 k-points, 1,296-point k-mesh for the density of states): 16 s on 16 vCPUs (Intel Xeon)."]}}